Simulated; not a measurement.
{"material": "amorphous Si₇₃Y₂₂B₅ oxide", "family": "silicate glasses and oxynitrides", "design": {"base": "Si", "second": "Y", "second_percent": 22, "third": "B", "third_percent": 5, "fourth": null, "fourth_percent": 0, "nitrogen": 0}, "nominal_atomic_percent": {"B": 1.75, "O": 65.1, "Si": 25.48, "Y": 7.68}, "method": "One cell of this glass, which learned potentials quenched from the melt and DFT then relaxed. One cell's values scatter about the glass's. Springs kept the hot anions from pairing. So fast a quench leaves more disorder than a real glass has, and the composition may really crystallise or unmix. VASP then calculated the cells in r²SCAN+rVV10 at one k-point, without spin. A cell counts as relaxed if no force is over 0.15 eV/Å. A learned potential proposes how the ions follow a strain or a field, and directions in which it slides are pinned. That can leave one cell's modulus a fifth too high. The moduli are Voigt's averages, an upper bound. Neighbours are counted within 1.32 times the cation's usual distance to its three nearest anions, and their means are over the cations. The mean bond length averages each kind of bond's median. The formation energy is from the elements' crystals and molecules, whose runs had their own cutoff and k-meshes, with no correction. The electrons' responses are plain r²SCAN's. The spectrum is of independent electrons on a finer mesh, with the empty bands raised by HSE06's shift. Tauc's line is fitted where α is 30,000 to 200,000 per cm, and no gap is given where it ends well below the cells' lowest transitions. The index is at 633 nm, from ε∞ in a finite field, with that spectrum's dispersion.", "check_against_measurements": {"summary": "Against measurements on dense films and bulk glasses of oxides and oxynitrides, this method's mean error, and its root-mean-square error in a change, were: density 1% low and 5% (45 cases); Young's modulus 18% low and 21% (29 cases); index 1% high and 3% (34 cases); dielectric constant κ 3% low and 37% (76 cases); Tauc gap 13% low and 23% (31 cases, and 1 with no value). Over amorphous materials of all sorts, they were 1% high and 2% for 50 bond lengths, and 1% high and 13% for 53 coordination numbers. No formation energy or thermal conductivity was compared.", "properties": {"density": {"bar": "met", "least_change_taken_as_resolved": "12%"}, "Young's modulus": {"bar": "missed, with an error in a change of 21% (23% among films), against a bar of 11% and 64% for predicting no change", "least_change_taken_as_resolved": "26%"}, "refractive index": {"bar": "missed, with an error in a change of 4.1% among films, against a bar of 3.5% and 19% for predicting no change", "least_change_taken_as_resolved": "7%"}, "dielectric constant κ": {"bar": "missed, with an error in a change of 37% (45% among films), against a bar of 15% and 90% for predicting no change", "least_change_taken_as_resolved": "57%"}, "Tauc gap": {"bar": "missed, with an error in a change of 23%, against a bar of 9% and 39% for predicting no change", "least_change_taken_as_resolved": "26%"}, "mean bond length": {"bar": "missed, with an error in a change of 2.7% among films, against a bar of 2% and 22% for predicting no change", "least_change_taken_as_resolved": "4%"}, "mean coordination number": {"bar": "missed, with an error in a change of 13% (15% among films), against a bar of 10% and 69% for predicting no change", "least_change_taken_as_resolved": "17%"}}}, "atoms_in_the_cell": {"B": 2, "O": 67, "Si": 26, "Y": 8}, "density_g_per_cm3": 2.807, "youngs_modulus_gpa": 63.837, "mean_coordination": 4.389, "mean_bond_length_angstrom": 1.819, "formation_energy_ev_per_atom": -3.104, "static_dielectric_constant": 5.599, "refractive_index": 1.569, "tauc_gap_ev": 6.752, "bulk_modulus_gpa": 39.637, "shear_modulus_gpa": 25.917, "electronic_dielectric_constant": 2.427, "hse06_gap_between_levels_at_gamma_ev": 5.334, "failures": [], "structure_from_the_learned_potential": {"cubic_cell_side_angstrom": 11.475, "positions_angstrom": {"B": [[4.171, 8.805, 9.985], [6.231, 5.004, 7.527]], "O": [[3.543, 10.495, 2.044], [10.754, 10.111, 1.408], [2.583, 4.913, 0.38], [1.198, 8.135, 8.563], [0.012, 9.791, 10.092], [8.398, 2.045, 1.568], [6.266, 10.128, 8.772], [9.347, 6.021, 9.498], [9.896, 8.076, 2.896], [0.401, 5.804, 5.211], [11.174, 9.932, 4.292], [8.494, 2.632, 6.792], [6.194, 2.148, 5.5], [1.462, 11.079, 0.379], [4.273, 9.423, 11.059], [10.096, 3.663, 8.615], [3.758, 1.581, 4.327], [2.858, 6.628, 4.307], [7.938, 1.054, 10.627], [2.068, 10.647, 8.813], [5.297, 4.717, 1.387], [10.45, 0.414, 11.04], [7.118, 8.608, 10.812], [11.371, 5.92, 8.138], [1.192, 2.336, 4.836], [6.342, 2.753, 0.184], [8.74, 4.495, 0.491], [10.2, 8.143, 6.101], [9.658, 1.078, 8.63], [10.113, 3.65, 2.68], [1.357, 8.359, 5.444], [5.043, 5.621, 7.806], [6.348, 0.321, 1.144], [5.191, 0.793, 9.989], [0.959, 8.574, 2.442], [1.939, 0.939, 6.867], [8.816, 10.309, 9.577], [10.972, 2.058, 6.644], [7.597, 4.193, 2.864], [0.133, 4.766, 10.548], [1.022, 7.074, 11.468], [4.3, 3.366, 10.422], [6.252, 3.628, 7.733], [5.252, 8.543, 2.992], [2.289, 3.501, 3.008], [4.099, 8.187, 8.884], [3.417, 1.257, 0.431], [7.573, 7.751, 4.193], [1.874, 0.93, 2.604], [5.088, 3.638, 3.644], [2.193, 5.781, 9.402], [2.298, 6.361, 6.923], [7.244, 5.781, 7.056], [5.633, 6.036, 3.561], [7.785, 8.196, 8.281], [6.709, 1.045, 7.824], [6.144, 5.273, 10.468], [0.13, 10.025, 7.165], [7.805, 9.572, 2.241], [0.989, 5.909, 2.335], [7.756, 6.982, 1.711], [2.939, 1.682, 9.194], [4.286, 11.46, 7.688], [4.003, 3.471, 6.121], [3.02, 7.442, 1.733], [5.224, 7.95, 5.462], [1.539, 3.518, 7.352]], "Si": [[1.417, 7.246, 1.566], [9.215, 0.356, 9.994], [5.966, 7.576, 4.083], [10.589, 5.012, 9.329], [2.342, 2.038, 3.677], [11.38, 9.141, 5.759], [4.764, 2.718, 4.957], [2.784, 0.426, 8.118], [1.087, 2.277, 6.484], [0.775, 9.684, 8.651], [5.553, 4.085, 11.312], [1.39, 6.596, 8.234], [2.63, 0.149, 1.37], [10.965, 9.261, 2.785], [6.918, 2.371, 6.928], [1.693, 6.706, 5.404], [1.51, 5.574, 10.931], [9.81, 2.365, 7.697], [7.259, 1.474, 0.582], [3.981, 1.743, 10.495], [11.422, 10.684, 0.02], [8.258, 8.129, 2.706], [8.782, 3.618, 1.82], [7.557, 9.316, 9.452], [5.64, 0.129, 8.585], [6.101, 4.644, 2.866]], "Y": [[7.9, 6.304, 11.204], [5.7, 7.664, 7.484], [0.276, 4.349, 3.64], [3.311, 5.32, 2.435], [9.181, 6.801, 7.347], [3.158, 8.812, 3.447], [5.945, 9.753, 1.19], [3.468, 4.082, 8.084]]}}, "structure_relaxed_by_dft": {"cubic_cell_side_angstrom": 11.446, "positions_angstrom": {"B": [[4.093, 8.803, 10.014], [6.213, 4.942, 7.579]], "O": [[3.553, 10.487, 2.037], [10.677, 10.079, 1.381], [2.634, 4.916, 0.373], [1.133, 8.111, 8.532], [11.372, 9.779, 10.047], [8.325, 2.025, 1.617], [6.2, 10.047, 8.77], [9.367, 5.974, 9.505], [9.874, 8.009, 2.883], [0.419, 5.812, 5.19], [11.101, 9.911, 4.266], [8.458, 2.606, 6.776], [6.174, 2.16, 5.444], [1.447, 11.007, 0.363], [4.239, 9.491, 11.042], [10.085, 3.6, 8.593], [3.76, 1.593, 4.266], [2.873, 6.663, 4.287], [8.022, 1.408, 10.511], [2.016, 10.623, 8.8], [5.338, 4.821, 1.352], [10.439, 0.48, 11.022], [7.042, 8.529, 10.821], [11.362, 5.858, 8.103], [1.201, 2.319, 4.778], [6.19, 2.706, 0.321], [8.726, 4.449, 0.521], [10.177, 8.094, 6.088], [9.691, 0.998, 8.544], [10.105, 3.597, 2.708], [1.352, 8.374, 5.416], [5.025, 5.571, 7.85], [6.492, 0.174, 0.859], [5.211, 0.837, 9.892], [0.937, 8.572, 2.407], [1.92, 0.918, 6.816], [8.657, 10.397, 9.751], [10.929, 2.055, 6.555], [7.603, 4.211, 2.9], [0.182, 4.699, 10.513], [1.021, 7.044, 11.411], [4.294, 3.376, 10.367], [6.198, 3.55, 7.725], [5.223, 8.554, 3.127], [2.3, 3.519, 2.966], [4.013, 8.125, 8.948], [3.416, 1.234, 0.383], [7.57, 7.696, 4.237], [1.866, 0.944, 2.543], [5.081, 3.643, 3.559], [2.207, 5.764, 9.362], [2.312, 6.377, 6.897], [7.25, 5.719, 7.156], [5.617, 6.038, 3.598], [7.837, 8.205, 8.338], [6.685, 0.949, 7.711], [6.226, 5.188, 10.396], [0.09, 10.019, 7.132], [7.788, 9.524, 2.3], [1.006, 5.915, 2.319], [7.686, 6.942, 1.739], [2.934, 1.679, 9.138], [4.239, 11.38, 7.644], [3.989, 3.514, 6.036], [3.021, 7.464, 1.705], [5.283, 7.86, 5.608], [1.523, 3.502, 7.291]], "Si": [[1.418, 7.251, 1.535], [9.194, 0.467, 9.98], [5.951, 7.554, 4.183], [10.594, 4.946, 9.302], [2.343, 2.048, 3.613], [11.326, 9.126, 5.734], [4.757, 2.744, 4.886], [2.747, 0.41, 8.082], [1.075, 2.26, 6.418], [0.718, 9.664, 8.619], [5.54, 4.081, 11.284], [1.39, 6.579, 8.204], [2.624, 0.139, 1.324], [10.903, 9.235, 2.763], [6.885, 2.324, 6.886], [1.705, 6.723, 5.385], [1.542, 5.544, 10.89], [9.792, 2.321, 7.644], [7.264, 1.502, 0.519], [3.99, 1.751, 10.433], [11.359, 10.669, 0.009], [8.231, 8.068, 2.746], [8.762, 3.583, 1.865], [7.509, 9.307, 9.504], [5.606, 0.086, 8.519], [6.114, 4.687, 2.845]], "Y": [[7.917, 6.265, 11.194], [5.695, 7.62, 7.625], [0.289, 4.359, 3.628], [3.337, 5.342, 2.429], [9.164, 6.771, 7.355], [3.112, 8.834, 3.438], [5.934, 9.66, 1.224], [3.449, 4.045, 8.027]]}}, "run_times": ["melt and quench on the learned potential PET-MAD-S 1.6 (with VASP's single points, to correct its pressure), 6 runs (98 to 103 atoms): 6,426 to 7,910 s each on 4 vCPUs (AMD EPYC).", "r²SCAN+rVV10 relaxation in VASP, 6 runs (98 to 103 atoms): 232 to 1,391 s each on 16 vCPUs (AMD EPYC, Intel Xeon).", "r²SCAN response to a field in VASP, 4 runs (98 to 103 atoms): 1,070 to 2,372 s each on 16 vCPUs (AMD EPYC, Intel Xeon).", "r²SCAN response to a field in VASP (again, by damped steps, as the Born charges had missed their sum rule), 3 runs (103 atoms): 2,059 to 5,847 s each on 16 vCPUs (AMD EPYC).", "r²SCAN+rVV10 force constants in VASP, 4 runs (98 to 103 atoms): 565 to 871 s each on 16 vCPUs (AMD EPYC).", "r²SCAN+rVV10 elastic constants in VASP, 6 runs (98 to 103 atoms): 1,012 to 1,666 s each on 16 vCPUs (AMD EPYC).", "HSE06 levels in VASP, 4 runs (98 to 103 atoms): 246 to 375 s each on 16 vCPUs (AMD EPYC, Intel Xeon).", "r²SCAN optical spectrum in VASP, 4 runs (98 to 103 atoms): 413 to 1,272 s each on 16 vCPUs (AMD EPYC, Intel Xeon)."]}